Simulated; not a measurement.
{"formula": "NbP2O7", "space_group": "Pca2_1", "property": "electric field gradients and quadrupole couplings", "method": {"name": "r²SCAN", "program": "dft", "known_error": "In our tests on 74 crystals, none a known magnet or with a U, 83 quadrupole couplings lay typically 10% from the measured ones, but small ones can be far off, and in four salts with nearly degenerate d orbitals Fe's Mössbauer splittings were mostly 1.6 to 3 times too large."}, "notes": ["The gradients are for atoms at rest. Vzz is the tensor's principal value of largest size. A coupling is the size of eQVzz/h, for the isotope's tabulated quadrupole moment Q (Stone, IAEA, INDC(NDS)-0833, 2021). A site's number counts its element's sites in the structure's order.", "The gradients are those of the magnetic state, whose order, uneven filling of the orbitals or slight distortion can give a site a gradient or an asymmetry that the structure's symmetry forbids. Where it makes a site's atoms differ, the largest is given. An NQR line leaves out the hyperfine field of that order, which would split it.", "The remaining notes are on the crystal's structure and ground state.", "r²SCAN can choose the wrong magnetic order, or give one to a crystal that really has none."], "caution": "The crystal's structure or ground state is in some doubt; see the notes after the results.", "values": {"sites": {"Nb": {"Vzz_1e21_V_per_m2": 7.98, "asymmetry": 0.06, "Vzz_axis": "towards a neighbouring O", "isotope": "93Nb", "quadrupole_coupling_size_MHz": 61.8, "highest_NQR_line_MHz": 10.3}, "P1": {"Vzz_1e21_V_per_m2": 4.91, "asymmetry": 0.38}, "P2": {"Vzz_1e21_V_per_m2": 5.06, "asymmetry": 0.55}, "O1": {"Vzz_1e21_V_per_m2": 15.5, "asymmetry": 0.06, "isotope": "17O", "quadrupole_coupling_size_MHz": 9.59, "highest_NQR_line_MHz": 2.88}, "O2": {"Vzz_1e21_V_per_m2": 10.3, "asymmetry": 0.07, "isotope": "17O", "quadrupole_coupling_size_MHz": 6.36, "highest_NQR_line_MHz": 1.91}, "O3": {"Vzz_1e21_V_per_m2": 10.2, "asymmetry": 0.25, "isotope": "17O", "quadrupole_coupling_size_MHz": 6.32, "highest_NQR_line_MHz": 1.87}, "O4": {"Vzz_1e21_V_per_m2": 9.72, "asymmetry": 0.11, "isotope": "17O", "quadrupole_coupling_size_MHz": 6.01, "highest_NQR_line_MHz": 1.8}, "O5": {"Vzz_1e21_V_per_m2": 9.63, "asymmetry": 0.13, "isotope": "17O", "quadrupole_coupling_size_MHz": 5.96, "highest_NQR_line_MHz": 1.78}, "O6": {"Vzz_1e21_V_per_m2": 10.3, "asymmetry": 0.12, "isotope": "17O", "quadrupole_coupling_size_MHz": 6.35, "highest_NQR_line_MHz": 1.9}, "O7": {"Vzz_1e21_V_per_m2": 10.3, "asymmetry": 0.26, "isotope": "17O", "quadrupole_coupling_size_MHz": 6.37, "highest_NQR_line_MHz": 1.89}}}, "structure": {"cell": {"a": 8.377, "b": 8.246, "c": 8.412}, "sites": [["Nb", "4a", 0.0078, 0.2471, 0], ["P", "4a", 0.0993, 0.3609, 0.3898], ["P", "4a", 0.1147, 0.8531, 0.1071], ["O", "4a", 0.0344, 0.7386, 0.9792], ["O", "4a", 0.0419, 0.8242, 0.2675], ["O", "4a", 0.0656, 0.3428, 0.2155], ["O", "4a", 0.0753, 0.5368, 0.4411], ["O", "4a", 0.0801, 0.0265, 0.0518], ["O", "4a", 0.2102, 0.815, 0.5976], ["O", "4a", 0.2392, 0.2988, 0.9359]], "relaxed_in": "r²SCAN", "starting_structure": "a calculated one from the Materials Project"}, "ground_state": {"method": "r²SCAN", "program": "dft", "energy_above_hull_meV_per_atom": 31, "magnetic_order": "ferromagnetic", "kind_of_order_is_decided_in_this_method": false}, "notes_on_the_results": {"notes": ["Among the atoms of Nb, Vzz lies along 4 different directions.", "By Löwdin's projections, Nb's d orbitals hold 3.03 electrons, and dxy + dx²−y² − (dxz + dyz)/2 − dz² is +0.60, with z along the axis of Vzz. These counts move charge from anions to cations, so they compare only between sites with like neighbours, and to about 0.03 electron. A positive imbalance makes Vzz more positive, but uneven p orbitals, which aren't counted, often outweigh it.", "The remaining notes are on the crystal's structure and ground state.", "The crystal's relaxation began in space group Pa-3 with 40 atoms in the primitive cell, and didn't keep that symmetry.", "Another structure of this formula, one built by analogy with a form of VP₂O₇, in space group P2_1, lies 15 meV per atom below the crystal.", "The magnetic order is undecided, since an order that lay near or below parallel spins in rougher runs has no final run on this structure.", "Without a U, the gap in r²SCAN of a compound with moments on an open d shell can be several times too narrow."]}, "run_times": {"this_property": ["r²SCAN single point with electric field gradients (80 atoms, 48 k-points, spin-polarised): 5.1 min on 16 vCPUs (AMD EPYC).", "r²SCAN single point (80 atoms, 48 k-points, spin-polarised): 6.0 min on 16 vCPUs (AMD EPYC).", "Together these used 2.9 vCPU-hours."]}}